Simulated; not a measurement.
{"formula": "PbMgFe2O6", "space_group": "R3", "property": "orbital make-up of the electronic states", "method": {"name": "r²SCAN+U (U = 2.5 eV on Fe), with Löwdin's projections of the states", "program": "our DFT code", "known_error": "In our tests on eleven compounds of Cr to Ni, VASP's U, which acts on other orbitals than our DFT code's, gave the d states 1 to 9 points more of the valence edge, in one made the lowest empty state another band's, and moved the d states' centre up by up to 0.4 eV and the anion's p down by up to 0.6 in the five where those were compared, while another choice of orbitals often changes a share by 10 to 60% of itself."}, "notes": ["Our DFT code projects the states on free atoms' orbitals, made orthogonal by Löwdin's method, and our own script averages over energy, so counts and shares are approximate.", "A shell's centre is the mean energy of the middle 80% of its filled states, over all its element's atoms, and its marks are the means around their 10% and 90% points. Its count includes its share of the bonds, so a formally empty shell has one too.", "What a shell has below the lowest energy that is counted, as in the 2s bands of N, O and F, is left out, so its count can be short.", "Energies are from the valence-band top, and states are counted down to −12 eV, or −17 for Pb 6s. A shell may have gaps between its marks, so its centre is a mean and needn't be a level. Weight in a distant band can pull a mark far out, and the centre too.", "The U lowers the filled states of the shell that it acts on and raises the empty ones, so these figures depend on its size.", "The shares of the highest filled and the lowest empty state are means over any states that are degenerate with them. Those within 0.3 eV can differ, since a flatter band nearby can outweigh that state.", "The rest of the states lies in shells that aren't named, such as most elements' outer s, or in no orbital, as between the atoms. Most metals' empty p shells aren't projected on, so their neighbours' counts and shares take in part of that weight.", "These states are calculated without spin–orbit coupling, which would split Pb 6p.", "The remaining notes are on the crystal's structure and ground state.", "In our tests on oxides, the gap in r²SCAN with a U missed measured ones by 0.5 eV on average, and was about as often too wide as too narrow.", "r²SCAN+U can choose the wrong magnetic order, or give one to a crystal that really has none."], "values": {"filled_shells": {"Pb 6s": {"electrons_per_atom": 0.9, "centre_eV": -7.22, "lower_mark_eV": -7.8, "upper_mark_eV": -4.8}, "Pb 6p": {"electrons_per_atom": 0.9, "centre_eV": -3.76, "lower_mark_eV": -5.9, "upper_mark_eV": -2.0}, "Fe 3d": {"electrons_per_atom": 5.6, "centre_eV": -5.43, "lower_mark_eV": -6.6, "upper_mark_eV": -1.5}, "O 2p": {"electrons_per_atom": 5.1, "centre_eV": -2.45, "lower_mark_eV": -5.4, "upper_mark_eV": -0.6}}, "shares_within_0.3_eV_of_the_valence_band_top_percent": {"O 2p": 81, "Fe 3d": 16, "the rest": 3}, "shares_within_0.3_eV_of_the_conduction_band_bottom_percent": {"O 2p": 36, "Pb 6s": 25, "Fe 3d": 14, "Pb 6p": 2, "the rest": 22}, "shares_of_the_highest_filled_state_percent": {"O 2p": 83, "Fe 3d": 15, "the rest": 2}, "shares_of_the_lowest_empty_state_percent": {"O 2p": 33, "Pb 6s": 26, "Fe 3d": 12, "Pb 6p": 2, "the rest": 28}}, "structure": {"cell": {"a": 5.244, "c": 13.992}, "sites": [["Pb", "3a", 0, 0, 0], ["Mg", "3a", 0, 0, 0.4943], ["Fe", "3a", 0, 0, 0.2802], ["Fe", "3a", 0, 0, 0.7882], ["O", "9b", 0.019, 0.6455, 0.552], ["O", "9b", 0.0236, 0.3891, 0.0544]], "relaxed_in": "r²SCAN+U (U = 2.5 eV on Fe)", "starting_structure": "a calculated one from the Alexandria database"}, "ground_state": {"method": "r²SCAN+U", "program": "our DFT code", "energy_above_hull_meV_per_atom": 35, "magnetic_order": "ferrimagnetic"}, "notes_on_the_results": {"notes": ["The remaining notes are on the crystal's structure and ground state.", "Its opposed Fe moments are equal, as in an antiferromagnet, and it counts as ferrimagnetic only because no symmetry relates their sites."]}, "run_times": {"this_property": ["Our DFT code, r²SCAN+U single point with density of states (10 atoms, 6×6×6 k-mesh, 13×13×13 k-mesh for the density of states, spin-polarised): 66 s on 16 vCPUs (Intel Xeon)."]}}